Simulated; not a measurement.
{"formula": "TiCoZnAl", "space_group": "F-43m", "property": "orbital make-up of the electronic states", "method": {"name": "r²SCAN, with Löwdin's projections of the states", "program": "our DFT code", "known_error": "In our tests on 61 crystals, our DFT code and VASP agreed within 0.05 eV on a centre and 1 point on a share nine times in ten, but another choice of orbitals often changes a share by 10 to 60% of itself, and typically moves a centre by 0.1 eV, or by 0.3 for an early metal's d and 0.7 for a metal's p."}, "notes": ["Our DFT code projects the states on free atoms' orbitals, made orthogonal by Löwdin's method, and our own script averages over energy, so counts and shares are approximate.", "A shell's centre is the mean energy of the middle 80% of its filled states, over all its element's atoms, and its marks are the means around their 10% and 90% points. Its count includes its share of the bonds, so a formally empty shell has one too.", "In our tests against measurement (in arXiv:1505.05245 and arXiv:2007.11150), r²SCAN put the d states of Zn and Cd 1.6 to 3.2 eV too high.", "Energies are from the Fermi level, and states are counted down to −12 eV, or −17 for Ti 3d, Zn 3d and Al 3p. A shell may have gaps between its marks, so its centre is a mean and needn't be a level. Weight in a distant band can pull a mark far out, and the centre too.", "Densities of states are of both spins, and are converged to about 5%, except beside narrow peaks and in dips. Those at the Fermi level are averaged over about 0.1 eV, so beside a steep edge they take in its tail.", "The rest of the states lies in shells that aren't named, such as most elements' outer s, or in no orbital, as between the atoms. Most metals' empty p shells aren't projected on, so their neighbours' counts and shares take in part of that weight.", "The remaining notes are on the crystal's structure and ground state.", "r²SCAN puts the magnetic metals Cr, Fe and Co too low in energy beside many of their compounds, so one that has been made can seem unstable, most of all where that element is among its competing phases.", "r²SCAN can give a metal moments that are too large, or that the real one lacks, and can choose the wrong order."], "caution": "The crystal's structure or ground state is in some doubt; see the notes after the results.", "structure": {"cell": {"a": 5.966}, "sites": [["Ti", "4a", 0, 0, 0], ["Co", "4c", 0.25, 0.25, 0.25], ["Zn", "4d", 0.75, 0.75, 0.75], ["Al", "4b", 0.5, 0.5, 0.5]], "relaxed_in": "r²SCAN", "starting_structure": "a calculated one from the Open Quantum Materials Database"}, "values": {"filled_shells": {"Ti 3d": {"electrons_per_atom": 3.2, "centre_eV": -2.06, "lower_mark_eV": -5.4, "upper_mark_eV": -0.5}, "Co 3d": {"electrons_per_atom": 8.0, "centre_eV": -2.1, "lower_mark_eV": -3.5, "upper_mark_eV": -1.0}, "Zn 3d": {"electrons_per_atom": 9.9, "centre_eV": -8.04, "lower_mark_eV": -8.3, "upper_mark_eV": -7.8}, "Al 3p": {"electrons_per_atom": 3.0, "centre_eV": -3.68, "lower_mark_eV": -7.3, "upper_mark_eV": -1.1}}, "states_at_the_fermi_level_per_eV_per_atom": 0.094, "mean_states_per_eV_per_atom_in_ranges_from_the_fermi_level": {"−1.5 to 0 eV": 0.64, "−0.3 to 0 eV": 0.35, "0 to 0.3 eV": 0.11, "0 to 1.5 eV": 0.82}, "shares_at_the_fermi_level_percent": {"Co 3d": 47, "Ti 3d": 30, "Al 3p": 10, "Zn 3d": 1, "the rest": 12}, "states_at_the_fermi_level_per_eV_per_atom_of_its_element": {"Ti 3d": 0.11, "Co 3d": 0.18, "Zn 3d": 0.004, "Al 3p": 0.039}}, "ground_state": {"method": "r²SCAN", "program": "our DFT code", "energy_above_hull_meV_per_atom": 100, "magnetic_order": "antiferromagnetic"}, "notes_on_the_results": {"notes": ["Within 1.5 eV of the Fermi level the density of states, per eV and atom and averaged over about 0.1 eV, is highest (2.29) at +1.40 eV. Within 1.5 eV of the Fermi level it is lowest (0.075) at +0.05 eV.", "The remaining notes are on the crystal's structure and ground state.", "In its magnetic order, a distortion strains the crystal by up to 0.3%, which is averaged out in the structure that is given."]}, "run_times": {"this_property": ["Our DFT code, r²SCAN single point with density of states (8 atoms, 10×10×10 k-mesh, 18×18×18 k-mesh for the density of states, spin-polarised): 67 s on 16 vCPUs (AMD EPYC)."]}}